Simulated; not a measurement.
{"title": "H• breaking the Ge–Ge back bond of (*Ge)₃GeCl, on Ge(111), with one Cl on each top Ge atom", "sort": "a radical's attack on a back bond", "process": "chemical etching, by neutral molecules or atoms in a vacuum, with no ions, light or solvent", "equation": "(*Ge)₃GeCl + H(g) → (*Ge)₂GeHCl + *Ge•", "notation": "A star marks an atom that is bound to the rest of the solid, a dot a dangling bond, and (g) one molecule or atom in the gas.", "surface": "Ge(111), with one Cl on each top Ge atom.", "molecules": ["H, hydrogen atom"], "series": [{"series": "A radical breaks one of a surface atom's bonds (the surface: Ge(111), with one Cl on each top Ge atom; the site: 1; the bond: to *Ge (a back bond); the atom's end groups: Cl; the atom's bonds to the solid: 3; the atom that the radical attacks: the reacting one)", "what_changes": "the etchant", "here": "H"}, {"series": "A radical breaks one of a surface atom's bonds (the etchant: H; the atom's end groups: Cl; the atom's bonds to the solid: 3; the atom that the radical attacks: the reacting one; the kind of bond: one to the solid)", "what_changes": "the surface and its site, and where an atom has unlike bonds the one that breaks", "here": "Ge(111), with one Cl on each top Ge atom; site 1; (*Ge)₃GeCl; bond to *Ge (a back bond)"}, {"series": "A radical breaks one of a surface atom's bonds (the etchant: H; the surface: Ge(111), with one Cl on each top Ge atom; the site: 1; the atom's end groups at first: Cl; the atom that the radical attacks: the reacting one; the kind of bond: one to the solid; the earlier steps' gas: Cl₂)", "what_changes": "the number of earlier steps on that atom", "here": "0, (*Ge)₃GeCl, bond to *Ge (a back bond)"}, {"series": "A radical breaks one of a surface atom's bonds (the etchant: H; the surface: Ge(111), with one X on each top Ge atom; the site: 1; the bond: to *Ge (a back bond); the atom's end groups: X; the atom's bonds to the solid: 3; the atom that the radical attacks: the reacting one)", "what_changes": "the halogen X", "here": "Cl"}], "method": {"slab": "The slab was cut from the bulk crystal, with 3 bilayers and an H-capped back. The lowest bilayer and its H are held. For this record DFT relaxed all but the 27 held atoms of the slab's 72 (Ge₅₄H₉Cl₉), in a periodic cell of 12.00 by 12.00 Å at 120° (1.25 nm²) that is 25 Å high.", "dft": "Plane-wave PAW DFT, with a cutoff of 510 eV (around which the plane waves fade out), a 2×2 mesh of k-points shifted from Γ by 0.5 and 0.5 of a step, Gaussian smearing of 0.01 eV and a dipole correction. Each gas is one molecule in a box, at the same cutoff. Structures were converged on r²SCAN+rVV10's own forces, to 0.03 eV/Å unless a doubt says otherwise, by our optimiser, in which a learned potential only chooses the next point. Each energy is then a single point with a search for lower electronic states, magnetic ones included. The values in HSE06-D3(BJ), rev-vdW-DF2 and RPBE are such single points on r²SCAN+rVV10's structures, and not those methods' own minima or saddles. RPBE has no dispersion term, so can put a state that dispersion binds, as it does a large adsorbed molecule, far too high.", "search": "Paths were searched with the potential PET-MAD (PET-MAD-S 1.6, learned from r²SCAN without spin), with D3(BJ) added. From 3 choices of reacting atoms it relaxed 80 poses with the bonds half made, tried to climb from 5 of them to saddles, and drove the bonds from 26 other starts, and found 0 paths. The lowest paths, if any, were then tried in DFT. Each saddle has a negative curvature in DFT, and was followed down on both sides. A lower path, or another reaction altogether, may exist. Any barrier between the gas and the path's start wasn't searched for in DFT. Beside those counts, a second search from 25 new starts, with another learned potential, offered DFT one further path. Paths that begin after some other reaction were refused. The lowest product was also sought by a second search, from new starts. Products with no other broken bond were also sought from every side of the bond. The searches for paths gave DFT none of this step. In a further try DFT led the etchant to the bond along 5 open lines, which PET-MAD had helped to choose. On a line, one of the etchant's atoms was held near points 0.2 Å apart while the rest relaxed roughly, and was then let go. Saddles were sought freely from the humps of any line that ended as asked. Of 5 starts, 4 gave the step's new bonds with no other change, and 1 took the etchant to another atom or bond. On 1 line of the former, the saddle that was found led elsewhere. The path that is given came from that try.", "clusters": "A value “on a cluster” is the slab's in HSE06-D3(BJ), plus the named method's less HSE06-D3(BJ)'s on H16ClGe7, which is cut from each structure around the reacting atoms, with H on its 15 cut bonds. A gas is its own cluster. Those runs are the DFT code's, all-electron and scalar-relativistic, with the functionals in x2c-TZVPPall with added diffuse functions, and with no counterpoise correction. Whatever the cluster leaves out, such as most of a molecule's binding by dispersion, stays the hybrid's. As a test of the cut, the change from r²SCAN+rVV10 to HSE06-D3(BJ) in the barrier differs by 0.02 eV between cluster and slab, or 14% of that value.", "zero_point_terms": "They are harmonic, from the vibrations of 9 atoms at and around the reacting bonds, with all the others held.", "warnings": "The optimiser's points go through the program's interface for dynamics, which can warn of a trajectory's energy whenever the search jumps to an unrelated structure. A real change of electronic state at a given structure shows against its single point, and is then listed as a doubt."}, "known_errors": ["For five abstractions of H from silanes and germane by H or Br atoms in the gas, whose measured activation energies are 0.03 to 0.22 eV, r²SCAN+rVV10 and HSE06-D3(BJ) gave no barrier, and CCSD(T) on r²SCAN+rVV10's paths was 67% too low, so all missed our mark. The highest step of one atom's removal didn't predict the measured activation energies of eight whole etches of Si and SiO₂, and missed our mark. Three of those, all by halogens or their atoms, had a stage for which no path to a stable product was found, and the other five were off by 0.8 eV on average (about 80%).", "In a random 44 steps with a whole barrier, a harder search from another seed moved that by a mean 0.04 eV (3%), and lowered no highest saddle by over 0.05 eV, but in two it found only a barrier 0.3 or 0.5 eV (5 or 48%) higher. Of eight with a partial or stray path, it lowered one by 1.05 eV (75% of those barriers' mean). Of 11 with no barrier, it gave a saddle in one. ", "Energies are electronic ones, extrapolated to no smearing, with no zero-point, thermal or entropy terms and no spin–orbit coupling. They hold for this slab and coverage, and the slab's size wasn't varied for this case.", "A radical's barrier depends on the side from which it comes, and even a harder search can miss the best side. "], "doubts": ["Semilocal DFT spreads an unpaired electron too widely, which usually lowers a radical's barriers, and can remove them.", "Some of these results are doubtful; see the notes after them."], "reacting_bonds": {"mechanism_searched": "The radical binds to the reacting Ge atom, and the bond parts. An attack on the bond's other atom is another step.", "site_and_mechanism": "directly", "bonds_to_form": ["Ge46–H73"], "bonds_to_break": ["Ge46–Ge37"]}, "outcome": "One saddle was found on the path. A free etchant may well be drawn to another atom first.", "values": [{"quantity": "barrier", "definition": "The energy of the saddle less that of the path's start.", "eV": {"r²SCAN+rVV10": 0.13, "HSE06-D3(BJ)": 0.2, "rev-vdW-DF2": 0.13, "RPBE": 0.32, "ωB97M-V on a cluster": 0.23}, "agreement": "The slab's 3 methods with dispersion span 0.07 eV, or 54% of r²SCAN+rVV10's value.", "zero_point_term_to_add_eV": {"r²SCAN+rVV10": 0.02}}, {"quantity": "saddle's energy from the gas", "definition": "The energy of the saddle less that of the reactants apart. It's negative where the saddle lies below the gas's level.", "eV": {"r²SCAN+rVV10": 0.07, "HSE06-D3(BJ)": 0.17, "rev-vdW-DF2": 0.07, "RPBE": 0.37, "ωB97M-V on a cluster": 0.22}, "agreement": "The slab's 3 methods with dispersion agree on the sign, and span 0.10 eV. RPBE, without dispersion, has the same sign as r²SCAN+rVV10.", "zero_point_term_to_add_eV": {"r²SCAN+rVV10": 0.05}}, {"quantity": "reverse barrier", "definition": "The energy of the saddle less that of the path's end.", "eV": {"r²SCAN+rVV10": 0.79, "HSE06-D3(BJ)": 0.77, "RPBE": 0.84}, "zero_point_term_to_add_eV": {"r²SCAN+rVV10": -0.16}}, {"quantity": "largest rise", "definition": "Each method's own largest rise from one state to a later one, between the reactants and the products, among the states that it calculated. In r²SCAN+rVV10 it's from the path's start to the saddle.", "eV": {"r²SCAN+rVV10": 0.13, "HSE06-D3(BJ)": 0.2, "rev-vdW-DF2": 0.13, "RPBE": 0.37, "ωB97M-V on a cluster": 0.23}, "agreement": "The slab's 3 methods with dispersion span 0.07 eV, or 54% of r²SCAN+rVV10's value.", "zero_point_term_to_add_eV": {"r²SCAN+rVV10": 0.02}}, {"quantity": "adsorption energy", "definition": "The energy of the path's start less that of the reactants apart. It's negative where the gas binds, before it reacts. Only places near the reacting sites were searched.", "eV": {"r²SCAN+rVV10": -0.06, "HSE06-D3(BJ)": -0.02, "rev-vdW-DF2": -0.06, "RPBE": 0.05, "ωB97M-V on a cluster": 0.0}, "agreement": "The slab's 3 methods with dispersion agree on the sign, and span 0.04 eV. RPBE, without dispersion, has the opposite sign to r²SCAN+rVV10.", "zero_point_term_to_add_eV": {"r²SCAN+rVV10": 0.02}}, {"quantity": "reaction energy", "definition": "The energy of the path's end less that of the reactants apart. It's negative where the step releases energy. The product is the minimum in which this path ends, and may not be the lowest.", "eV": {"r²SCAN+rVV10": -0.72, "HSE06-D3(BJ)": -0.6, "RPBE": -0.47, "ωB97M-V on a cluster": -0.69}, "zero_point_term_to_add_eV": {"r²SCAN+rVV10": 0.2}}], "rate_constants": {"about": "log₁₀ of rates in s⁻¹ over one saddle at one site, by harmonic transition-state theory. Each takes its method's energies, and r²SCAN+rVV10's quantum vibrations of the atoms that the zero-point terms cover, with those under 50 cm⁻¹ raised to that. The spread is that of the methods with dispersion. It isn't the whole error, since tunnelling, other paths, anharmonic motion and the other atoms' entropy are left out. None is given where a barrier is too low for the theory, or from a molecule that the method binds by under 3kT. They haven't been checked against measurements, and aren't rates of growth or etching.", "tables": [{"of": "From the gas over the saddle. It's for a free site and an ideal gas at 1 Torr, and holds while adsorbed molecules mostly desorb again. None is given where they would mostly fill the site.", "rates": [{"celsius": 25, "log10_per_second": {"r²SCAN+rVV10": 3.4, "HSE06-D3(BJ)": 1.8, "rev-vdW-DF2": 3.5, "RPBE": -1.5, "ωB97M-V on a cluster": 0.9}, "spread_in_decades": 2.6}, {"celsius": 250, "log10_per_second": {"r²SCAN+rVV10": 4.2, "HSE06-D3(BJ)": 3.2, "rev-vdW-DF2": 4.2, "RPBE": 1.3, "ωB97M-V on a cluster": 2.7}, "spread_in_decades": 1.5}, {"celsius": 600, "log10_per_second": {"r²SCAN+rVV10": 4.6, "HSE06-D3(BJ)": 4.0, "rev-vdW-DF2": 4.6, "RPBE": 2.9, "ωB97M-V on a cluster": 3.7}, "spread_in_decades": 0.9}]}, {"of": "Backwards from the path's end over the saddle.", "rates": [{"celsius": 25, "log10_per_second": {"r²SCAN+rVV10": 1.8, "HSE06-D3(BJ)": 2.3, "rev-vdW-DF2": -1.2, "RPBE": 1.1, "ωB97M-V on a cluster": -0.2}, "spread_in_decades": 3.5}, {"celsius": 250, "log10_per_second": {"r²SCAN+rVV10": 6.7, "HSE06-D3(BJ)": 7.0, "rev-vdW-DF2": 5.0, "RPBE": 6.3, "ωB97M-V on a cluster": 5.6}, "spread_in_decades": 2.0}, {"celsius": 600, "log10_per_second": {"r²SCAN+rVV10": 9.5, "HSE06-D3(BJ)": 9.6, "rev-vdW-DF2": 8.4, "RPBE": 9.2, "ωB97M-V on a cluster": 8.8}, "spread_in_decades": 1.2}]}]}, "notes": ["A separate search over sites and conformers found no product of this equation alone that lies more than 0.05 eV below this path's.", "RPBE's values are less sure, since the program warned of the path's end (changed spin)."], "states": {"about": "All of these are r²SCAN+rVV10's, unless a key names another method. An atom's number is its place in the cell, and a bonded neighbour is any atom within about 1.3 times the sum of the covalent radii, which at a saddle can be a mere contact. Energies count from the surface before the step, with any arriving gas far away. An imaginary wavenumber is from DFT's curvature along a direction that the optimiser's model gave, so its size is a lower limit. Stiff vibrations are the harmonic ones above 1300 cm⁻¹, of the atoms around the reacting bonds alone. Bader's charges are left out where their basins were doubtful, and on a slab with covalent bonds between like atoms, where their signs can mislead. Löwdin's are on another scale, and are too positive by the electrons that their orbitals miss, as their mean shows. Atoms' moments are Hirshfeld's. A slab's gap and edges are those of the whole thin slab at its k-points, surface states and underside included, so they aren't the material's own. Those points omit Γ, so they can overstate even the slab's gap, and serve only to compare states. The dipole is the whole cell's, and is positive where its positive end is on top.", "in_order": [{"state": "the surface before the step", "is": "a minimum", "lengths_Å": {"Ge46–Ge37": 2.44}, "bonded_neighbours_Å": {"Ge37": "Ge52 2.44, Ge47 2.44, Ge46 2.44, Ge28 2.45", "Ge46": "Cl64 2.15, Ge40 2.44, Ge39 2.44, Ge37 2.44"}, "loewdin_charges_e": {"Ge37": -0.02, "Ge46": 0.34, "mean of all atoms": 0.03}, "gap_eV": {"r²SCAN+rVV10": 1.37, "HSE06-D3(BJ)": 1.73}, "band_edges_from_the_vacuum_eV": {"r²SCAN+rVV10": {"highest_filled": -6.27, "lowest_empty": -4.9}, "HSE06-D3(BJ)": {"highest_filled": -6.52, "lowest_empty": -4.79}}, "dipole_e_Å": -1.16}, {"state": "the arriving gas", "is": "an atom of H", "bonded_neighbours_Å": {"H73": "none"}, "loewdin_charges_e": {"H73": 0.0, "mean of all atoms": 0.0}, "moments_muB": {"molecule": 1.0, "H73": 1.0}}, {"state": "the path's start", "is": "a minimum", "energy_eV": -0.06, "lengths_Å": {"Ge46–H73": 5.04, "Ge46–Ge37": 2.44}, "bonded_neighbours_Å": {"Ge37": "Ge47 2.44, Ge52 2.44, Ge46 2.44, Ge28 2.45", "Ge46": "Cl64 2.16, Ge39 2.44, Ge40 2.44, Ge37 2.44", "H73": "none"}, "loewdin_charges_e": {"Ge37": -0.02, "Ge46": 0.34, "H73": 0.0, "mean of all atoms": 0.03}, "moments_muB": {"cell": 1.0, "H73": 0.93}, "gap_eV": {"r²SCAN+rVV10": 1.37, "HSE06-D3(BJ)": 1.73}, "dipole_e_Å": -1.18}, {"state": "the saddle", "is": "a saddle", "energy_eV": 0.07, "lengths_Å": {"Ge46–H73": 3.52, "Ge46–Ge37": 2.43}, "angles_deg": {"Ge37–Ge46–H73": 151}, "imaginary_wavenumber_per_cm": 274, "bonded_neighbours_Å": {"Ge37": "Ge46 2.43, Ge47 2.44, Ge52 2.44, Ge28 2.44", "Ge46": "Cl64 2.16, Ge37 2.43, Ge39 2.44, Ge40 2.44", "H73": "none"}, "loewdin_charges_e": {"Ge37": -0.02, "Ge46": 0.34, "H73": -0.05, "mean of all atoms": 0.03}, "moments_muB": {"cell": 1.0, "H73": 0.76}, "gap_eV": {"r²SCAN+rVV10": 1.36, "HSE06-D3(BJ)": 1.73}, "dipole_e_Å": -1.16}, {"state": "the path's end", "is": "a minimum", "energy_eV": -0.72, "lengths_Å": {"Ge46–H73": 1.53, "Ge46–Ge37": 3.26}, "stiff_vibrations_per_cm": [2109], "bonded_neighbours_Å": {"Ge37": "Ge47 2.44, Ge52 2.44, Ge28 2.45", "Ge46": "H73 1.53, Cl64 2.17, Ge40 2.44, Ge39 2.44", "H73": "Ge46 1.53"}, "loewdin_charges_e": {"Ge37": 0.0, "Ge46": 0.38, "H73": -0.01, "mean of all atoms": 0.03}, "moments_muB": {"cell": 1.0, "Ge37": 0.41}, "gap_eV": {"r²SCAN+rVV10": 0.46, "HSE06-D3(BJ)": 0.79}, "dipole_e_Å": -1.12}]}, "structures": {"about": "Positions in Å of the reacting groups and the atoms that hold them, with the vacuum along +z. The minima and saddles are r²SCAN+rVV10's. The slab is periodic in its plane, so two bonded atoms may be printed a cell apart.", "the path's start": "Ge28 2.00 8.08 11.62; Ge37 2.01 8.08 14.06; Ge39 4.01 4.61 14.06; Ge40 6.01 8.08 14.06; Ge46 4.01 6.92 14.84; Ge47 2.01 10.39 14.84; Ge52 0.01 6.92 14.84; Cl64 4.02 6.91 17.00; H73 6.25 5.56 19.15", "the saddle": "Ge28 2.00 8.08 11.59; Ge37 2.00 8.08 14.03; Ge39 4.01 4.62 14.10; Ge40 6.01 8.08 14.10; Ge46 3.98 6.94 14.84; Ge47 2.00 10.39 14.83; Ge52 0.01 6.93 14.83; Cl64 3.78 7.06 16.99; H73 6.01 5.77 17.47", "the path's end": "Ge28 1.99 8.09 11.63; Ge37 2.10 8.02 14.08; Ge39 4.02 4.59 14.09; Ge40 6.04 8.08 14.09; Ge46 4.69 6.53 15.40; Ge47 2.05 10.34 14.83; Ge52 0.07 6.91 14.83; Cl64 3.28 7.34 16.83; H73 5.72 5.94 16.36"}, "notes_on_the_results": {"doubts": ["At the saddle none of the step's own bonds is clearly forming or breaking: each is either well beyond a bond's length or little changed by the unstable mode, in which H73 moves most. So it's either a very loose saddle or that of another motion on the way, such as a group's turning. Values that rest on it are this path's, and a better path may lie lower.", "The program warned of the electronic state or energy of the path's end (changed spin)."]}, "run_times": ["search for the step's paths with the learned potential PET-MAD and D3(BJ), 2 runs (73 atoms): 287 to 846 s each on 16 vCPUs (AMD EPYC).", "starts for a second search with the learned potential PET-MAD and D3(BJ), 2 runs (73 atoms): 74 to 217 s each on 8 vCPUs (AMD EPYC, Intel Xeon).", "searches for saddles and their ends with a learned potential, and not DFT, 2 runs (73 atoms): 16 to 65 s each on one shared H100.", "single points on a second search's paths with the learned potential PET-MAD and D3(BJ), 2 runs (73 atoms): 20 to 29 s each on 4 vCPUs (AMD EPYC).", "r²SCAN+rVV10 relaxation, with the learned potential PET-MAD choosing the steps, 9 runs (72 to 73 atoms): 84 to 643 s each on 16 vCPUs (AMD EPYC, Intel Xeon).", "r²SCAN+rVV10 single point, with a search for lower electronic states, 15 runs (72 to 73 atoms): 154 to 832 s each on 16 vCPUs (AMD EPYC, Intel Xeon).", "r²SCAN+rVV10 relaxation of a molecule in the DFT code, with the learned potential PET-MAD choosing the steps (1 atoms): 36 s on 8 vCPUs (AMD EPYC).", "r²SCAN+rVV10 single point of a molecule in the DFT code, with a search for lower electronic states (1 atoms): 39 s on 8 vCPUs (AMD EPYC).", "r²SCAN+rVV10 search for saddles and their ends in the DFT code, with the learned potential PET-MAD choosing the steps, 2 runs (73 atoms): 1,108 to 6,891 s each on 16 vCPUs (AMD EPYC).", "search for the lowest product with the learned potential PET-MAD and D3(BJ) (73 atoms): 166 s on 16 vCPUs (AMD EPYC).", "rev-vdW-DF2 single point of a molecule in the DFT code, with a search for lower electronic states (1 atoms): 11 s on 8 vCPUs (AMD EPYC).", "RPBE single point of a molecule in the DFT code, with a search for lower electronic states (1 atoms): 8 s on 8 vCPUs (AMD EPYC).", "HSE06-D3(BJ) single point of a molecule in the DFT code, with a search for lower electronic states (1 atoms): 8 s on 8 vCPUs (AMD EPYC).", "rev-vdW-DF2 single point, with a search for lower electronic states, 3 runs (72 to 73 atoms): 136 to 186 s each on 16 vCPUs (AMD EPYC, Intel Xeon).", "RPBE single point, with a search for lower electronic states, 3 runs (72 to 73 atoms): 85 to 117 s each on 16 vCPUs (AMD EPYC).", "HSE06-D3(BJ) single point, with a search for lower electronic states, 3 runs (72 to 73 atoms): 18 to 45 s each on one H200.", "r²SCAN+rVV10 force constants by finite differences in the DFT code, 11 runs (72 to 73 atoms): 304 to 1,882 s each on 16 vCPUs (AMD EPYC, Intel Xeon).", "r²SCAN+rVV10 force constants by finite differences in the DFT code (1 atoms): 29 s on 8 vCPUs (AMD EPYC).", "ωB97M-V single point, with a search for lower electronic states (73 atoms): 47 s on one H200.", "rev-vdW-DF2 single points on 3 structures in the DFT code, with a search for lower electronic states, 2 runs (73 atoms): 673 to 1,081 s each on 16 vCPUs (Intel Xeon).", "RPBE single points on 3 structures in the DFT code, with a search for lower electronic states, 2 runs (73 atoms): 325 to 424 s each on 16 vCPUs (Intel Xeon).", "HSE06-D3(BJ) single points on 3 structures in the DFT code, with a search for lower electronic states, 2 runs (73 atoms): 1,189 to 2,037 s each on 32 vCPUs (AMD EPYC 9755, Intel Xeon).", "single points of a molecule or a capped cluster in HSE06-D3(BJ), ωB97M-V, r²SCAN+rVV10, in a triple-zeta basis, in the DFT code, 8 runs (1 to 24 atoms): 4 to 171 s each on 8 vCPUs (AMD EPYC, Intel Xeon).", "CCSD(T) of a molecule or a capped cluster in a triple-zeta basis, with MP2 in a quadruple-zeta one, in the DFT code, 3 runs (17 to 18 atoms): 153 to 469 s each on 16 vCPUs (AMD EPYC, Intel Xeon).", "CCSD(T) of a molecule or a capped cluster in a triple-zeta basis, with MP2 in a quadruple-zeta one, in the DFT code (1 atoms): 3 s on 8 vCPUs (AMD EPYC).", "search for open lines to the bond with the learned potential PET-MAD and D3(BJ) (73 atoms): 157 s on 16 vCPUs (Intel Xeon).", "r²SCAN+rVV10 search for a direct attack in the DFT code, with the learned potential PET-MAD choosing the steps, 5 runs (73 atoms): 2,386 to 5,019 s each on 16 vCPUs (AMD EPYC, Intel Xeon).", "first guesses at the step's saddles with the learned potential PET-MAD and D3(BJ) (73 atoms): 136 s on 16 vCPUs (Intel Xeon).", "relaxations with a learned potential, and not DFT (73 atoms): 22 s on one shared H100.", "checks of the proposed structures with the learned potential PET-MAD and D3(BJ) (73 atoms): 19 s on 8 vCPUs (AMD EPYC).", "search for an intact product with the learned potential PET-MAD and D3(BJ) (73 atoms): 302 s on 16 vCPUs (AMD EPYC)."]}